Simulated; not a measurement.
{"formula": "V3O5F", "space_group": "P2/m", "property": "relaxed structure and formation energy", "method": {"name": "r²SCAN+U (U = 1 eV on V)", "program": "dft", "known_error": "On oxides and halides with a U in our tests, it missed measured formation enthalpies by 0.03 eV per atom and volumes by 1% on average. Its competing phases and elements may have used any of our builds. Put on one zero, their energies agreed within 0.13 meV per atom in nine of ten, but about one magnetic run in fifty ended in another state."}, "notes": ["A learned potential took the relaxation's first steps, and DFT finished it. No distortion of lower symmetry was looked for, except any that an order of spins or orbitals brings, so the crystal may be unstable against one.", "The hull is built from a list of measured and predicted phases of these elements, in the same method. Most of those were relaxed by a learned potential and then loosely by DFT, which in a few left the potential's cell as it was.", "The energies of the metals with a U, and of O₂, F₂ and Cl₂, each have a shift that is fitted to measured formation enthalpies.", "In our tests on fluorides of Cr and Co, the method favoured the metal's higher valence by about 0.2 eV per metal atom, which bears on the energy above the hull.", "A label such as V1 counts that element's sites, in the structure's order.", "The formation energy is relative to V's fitted energy, O₂'s fitted energy and F₂'s fitted energy.", "In our tests on oxides, the gap in r²SCAN with a U missed measured ones by 0.5 eV on average, and was about as often too wide as too narrow.", "r²SCAN+U can choose the wrong magnetic order, or give one to a crystal that really has none."], "caution": "Some of these results are doubtful; see the notes after them.", "values": {"formation_energy_eV_per_atom": -2.609, "energy_above_hull_meV_per_atom": 0, "band_gap_eV": 0.37, "gap_is_direct": false, "least_direct_gap_eV": 0.57, "density_g_per_cm3": 4.54, "volume_Å3_per_atom": 10.24, "magnetic_order": "ferromagnetic", "kind_of_order_is_decided_in_this_method": true, "net_moment_μB_per_formula_unit": 4.0, "dimensions_of_bonding": 3, "is_polar": false, "nearest_neighbours_Å": {"V–O": 1.75, "V–F": 2.07}, "neighbours": {"V1 and V2": "6 O at 1.94 to 2.00 Å [VO₆ octahedron, angles 82 to 98°]", "V3": "4 O (1 at 1.83, 2 at 1.88 and 1 at 1.89 Å) and 2 F at 2.07 Å [VO₄F₂ octahedron, angles 82 to 105°]", "V4": "5 O (1 at 1.75, 2 at 1.93 and 2 at 1.96 Å) and 1 F at 2.23 Å [VO₅F octahedron, uneven bonds, angles 79 to 101°]", "O1, O2, O3 and O4": "3 V at 1.83 to 1.98 Å", "O5": "3 V (1 at 1.75 and 2 at 2.00 Å)", "F": "3 V (2 at 2.07 and 1 at 2.23 Å)"}, "shortest_distances_of_other_pairs_Å": {"V–V": 2.98}, "lowest_mixture_of_other_formulas": [{"formula": "V2O3F", "space_group": "Imma", "share_of_atoms": 0.667, "formation_energy_eV_per_atom": -2.67, "structure_is_from": "the Materials Project"}, {"formula": "VO2", "space_group": "P2_1/c", "share_of_atoms": 0.333, "formation_energy_eV_per_atom": -2.465, "structure_is_from": "our own calculations"}], "energy_above_that_mixture_meV_per_atom": -7}, "structure": {"cell": {"a": 4.54, "b": 2.977, "c": 13.651, "beta": 92.82}, "sites": [["V", "1a", 0, 0, 0], ["V", "1h", 0.5, 0.5, 0.5], ["V", "2m", 0.0229, 0, 0.6576], ["V", "2n", 0.4668, 0.5, 0.8437], ["O", "2m", 0.2946, 0, 0.4308], ["O", "2m", 0.2982, 0, 0.7656], ["O", "2m", 0.3001, 0, 0.1059], ["O", "2n", 0.2006, 0.5, 0.6003], ["O", "2n", 0.2072, 0.5, 0.9339], ["F", "2n", 0.1932, 0.5, 0.2691]], "relaxed_in": "r²SCAN+U (U = 1 eV on V)", "before_relaxation": {"source": "a calculated one from the Alexandria database", "space_group": "P2/m", "cell": {"a": 4.624, "b": 3.041, "c": 13.872, "beta": 92.84}, "sites": [["V", "1a", 0, 0, 0], ["V", "1h", 0.5, 0.5, 0.5], ["V", "2m", 0.0219, 0, 0.6575], ["V", "2n", 0.4668, 0.5, 0.8431], ["O", "2m", 0.2915, 0, 0.4305], ["O", "2m", 0.2981, 0, 0.7651], ["O", "2m", 0.3062, 0, 0.1057], ["O", "2n", 0.2, 0.5, 0.6007], ["O", "2n", 0.2043, 0.5, 0.933], ["F", "2n", 0.1914, 0.5, 0.269]]}}, "notes_on_the_results": {"notes": ["Through their 6 O, V1 and V2 each share edges with 2 V, and corners with 8 V (V–O–V 128 to 132°). Through its 4 O and 2 F, V3 shares edges with 2 V, and corners with 8 V (V–O/F–V 128 to 134°). Through its 5 O and 1 F, V4 shares edges with 2 V, and corners with 8 V (V–O/F–V 128 to 134°).", "Another structure of this formula, one from the Materials Project in space group Pmn2_1, is level with the crystal, and has nearly the same volume.", "Occupations of the d shells' natural orbitals, out of 1 for each spin, with U = 1 eV on V: V1, majority 0.95, 0.87, 0.30, 0.23, 0.17 and minority 0.24, 0.21, 0.11, 0.08, 0.06; V2, majority 0.87, 0.85, 0.30, 0.27, 0.17 and minority 0.24, 0.23, 0.10, 0.09, 0.08; V3, majority 0.98, 0.37, 0.36, 0.27, 0.26 and minority 0.29, 0.23, 0.16, 0.15, 0.08; V4, majority 0.96, 0.34, 0.31 × 2, 0.27 and minority 0.28, 0.26, 0.16 × 2, 0.09.", "The electrons with a U may settle in several states, and this is the lowest that a search found in this cell.", "The band gap is indirect, from the zone-boundary point k = (0, 0.5, 0.5) to Γ. Both edges of the gap belong to the majority spin. The least direct gap within one spin lies at a point near k = (0.34, 0.5, 0.17). Here k is in the reciprocal axes of the conventional cell."]}, "run_times": {"relaxation_and_ground_state": ["The learned potential PET-OMat, first guess at the structure, which DFT may not use (18 atoms): 8 s on 4 vCPUs (Intel Xeon).", "r²SCAN+U single point, 8 runs (18 atoms): from 10 s (24 k-points, spin-polarised, light settings) to 41 s (48 k-points, spin-polarised) on 4 vCPUs (Intel Xeon), summing to 3.0 min.", "r²SCAN+U single point, 41 runs (spin-polarised): from 9 s (18 atoms, 120 k-points, light settings) to 55 s (36 atoms, 63 k-points, light settings) on 16 vCPUs, summing to 13 min.", "r²SCAN+U search for the lowest filling of the orbitals, 2 runs (18 atoms, 18 k-points, spin-polarised, light settings): 20 s to 1.7 min each on 4 vCPUs (Intel Xeon).", "r²SCAN+U single point (18 atoms, 48 k-points, spin-polarised): 93 s on 4 vCPUs (Intel Xeon).", "r²SCAN+U relaxation, 7 runs (spin-polarised): from 19 s (18 atoms, 120 k-points, 7 steps) to 5.1 min (72 atoms, 30 k-points, 7 steps) on 16 vCPUs, summing to 11 min.", "r²SCAN+U single point with band energies, 3 runs (18 atoms, 192 k-points, spin-polarised): from 15 s (bands at 35 k-points) to 43 s (bands at 204 k-points) on 16 vCPUs, summing to 76 s.", "Together these used 7.2 vCPU-hours."]}}